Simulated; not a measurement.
{"formula": "Rb2MnZr2Se6", "space_group": "C2/m", "property": "magnetic ordering temperature, exchange couplings and magnons", "method": {"name": "r²SCAN+rVV10 fit to collinear orders' energies, with a classical Monte Carlo", "program": "The DFT code and UppASD 6.0.2", "known_error": "On insulators in our tests, it came within a quarter of the measured ordering temperature for 8 of 17, and was mostly too high."}, "notes": ["These values belong to the calculated collinear order, which may well not be the real one, and another order would have others.", "The couplings are from the energies of collinear orders, with the relaxed crystal held. 10 runs were made, in cells of up to 22 atoms. The k-meshes have 16 to 20 points.", "The model leaves out anisotropy, which can hold a collinear order against a small gain.", "The Curie–Weiss temperature is much rougher than an ordering temperature, and can have the wrong sign where couplings compete.", "A coupling's neighbours are the number of such pairs that an atom of its first site has, on average.", "With the same couplings, quantum spins S would have mean-field and Curie–Weiss temperatures (S + 1)/S times as large as these classical ones.", "For Cr, Mn, Fe and Ni, r²SCAN's couplings are about 1.2 to 2.2 times too strong (judging by Alaei et al., arXiv:2504.15764). Classical spins order too low, which partly hides that in the temperature.", "The remaining notes are on the crystal's structure and ground state.", "Without a U, the gap in r²SCAN+rVV10 of a compound with moments on an open d shell can be several times too narrow.", "r²SCAN+rVV10 can choose the wrong magnetic order, or give one to a crystal that really has none."], "caution": "Some of these results are doubtful; see the notes after them.", "structure": {"cell": {"a": 6.749, "b": 11.661, "c": 8.356, "beta": 105.34}, "sites": [["Rb", "4g", 0, 0.1653, 0], ["Mn", "2c", 0, 0, 0.5], ["Zr", "4h", 0, 0.3329, 0.5], ["Se", "4i", 0.2787, 0, 0.3113], ["Se", "8j", 0.2308, 0.1673, 0.6876]], "relaxed_in": "r²SCAN+rVV10", "starting_structure": "a calculated one from the Alexandria database"}, "values": {"neel_temperature_K": null, "mean_field_temperature_K": null, "curie_weiss_temperature_K": -18, "model_keeps_the_order": false, "magnon_bandwidth_meV": null, "mean_spins_with_what_they_induce_μB": {"Mn": 5.0}, "chief_couplings": [{"pair": "Mn–Mn", "distance_Å": 6.74, "neighbours": 2, "spins": "opposed", "J_meV": -1.66}, {"pair": "Mn–Mn", "distance_Å": 6.74, "neighbours": 4, "spins": "half opposed", "J_meV": -0.31}, {"pair": "Mn–Mn", "distance_Å": 8.36, "neighbours": 2, "spins": "opposed", "J_meV": -0.01}]}, "ground_state": {"method": "r²SCAN+rVV10", "program": "dft", "energy_above_hull_meV_per_atom": 0, "magnetic_order": "antiferromagnetic"}, "notes_on_the_results": {"notes": ["They are fitted to E = −Σ J e·e over pairs of unit vectors, so a positive J favours parallel spins. There are 4 couplings, out to 9.2 Å, which take in those of longer bonds. Of the couplings, 1 is too small to tell from none, and taken as none. The fit misses the energies by 0.01 meV per spin, where those energies span 4.0 meV per spin.", "All of one atom's couplings add up to: Mn +3.34 meV. In such a sum each counts as positive where it favours this order. In the model, parallel spins lie 4.0 meV per spin above this order, with the structure held.", "Cooled in UppASD, the model ends in a spiral or canted state, 0.03 meV per spin below this order. That gain is 1.7% of the cooled state's energy. In that state the Mn–Mn pairs at 6.74 Å that are opposed in this order have a mean cosine of −0.51, and the Mn–Mn pairs at 6.74 Å that are parallel in this order have a mean cosine of −0.14.", "In a classical Monte Carlo (UppASD) the cooled state orders at 2.1 K, against 13 K in mean field. Since that state isn't the collinear order that was calculated, neither of its temperatures is given as a value. In one direction its order has next to no stiffness, since its layers or chains are hardly coupled or since couplings cancel, and a lone layer or chain of such spins never quite orders. So the Monte Carlo's figure is only an estimate: the temperature at which the order spreads across the finite sample that was simulated, or across one of its layers. Whether and where the real crystal orders would depend on its anisotropy and on quantum fluctuations, which are left out."]}, "run_times": {"this_property": ["r²SCAN+rVV10 single point, 10 runs (22 atoms, spin-polarised): from 14 s (16 k-points) to 28 s (20 k-points) on 16 vCPUs (Intel Xeon), summing to 3.2 min.", "UppASD, classical Heisenberg Monte Carlo temperature scan with the model's ground state (2 spins and 8 couplings per cell, supercells of some thousands of spins): 23 s on 16 vCPUs (Intel Xeon).", "Together these used 58 vCPU-minutes."]}}